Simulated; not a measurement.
{"subject": "a clean grain boundary", "material": "Ir (fcc)", "boundary": "Σ9 (111)/(-1-15)[1-10] asymmetric tilt boundary", "method": "Plane-wave PAW DFT in our DFT code, at 0 K, without vibrations or spin–orbit coupling. The cell is a periodic bicrystal of 36 atoms, with two equivalent boundaries about 14 Å apart. r²SCAN relaxed its atoms (to 0.01 eV/Å, from a shaken start in place of the program's test for saddles) and its third vector, with the other two held at r²SCAN's bulk lattice. The boundary's energy is the bicrystal's excess over the perfect crystal, on the same k-points in the plane. The work of separation is the energy to part one boundary into two faces in the same repeat, so it has no plastic work and no larger reconstruction. The faces are as the cut leaves them, and may keep part of the boundary. r²SCAN relaxed the faces on a coarser mesh, and their energy is on the bicrystal's. The values in PBEsol and RPBE are single points on r²SCAN's structures, scaled evenly to each method's own bulk volume. The bicrystal's mesh has 162 k-points, a Gaussian smearing of 0.15 eV is extrapolated to none, and the smooth cutoff's middle is 570 eV in r²SCAN, 450 eV in PBEsol and 450 eV in RPBE. The search for lower electronic states was on for these energies.", "search": "Potentials only proposed the structures. 1,241 trials, many with annealing, varied the grains' slide and the boundary's number of atoms, in repeats of up to 3 coincidence cells. Most ran on the learned potential NEP89, and the learned potential PET-MAD ranked the best. The first two searches, which were independent, ended on the same energy. r²SCAN relaxed 3 candidates, and this is the lowest that ended soundly, or the simplest within 0.003 J/m² plus 0.7% of it. The cut is the weakest that the potential found among 16 flat and wavy ones, with the two weakest compared in r²SCAN.", "lab_check": "This sort missed its lab check, of clean boundaries in metals. The median of three of our higher-energy boundaries stood for a polycrystal. The energies were measured hot, and ours are at 0 K. Works of separation are unchecked.", "our_tests": "These are of samples from all our crystals. Of 62 boundaries searched again, about three times as long and from other seeds, 4 fell by 3 to 5% in energy and no other by over 1%. In 30, grains 1.7 times as thick changed the energy by 1.3% on average (at most 6.5%), and the excess volume by 0.03 Å (10% of its mean). Relaxing 13 again, with no symmetry and the program's own tolerances and test for saddles, left 12 within 0.5%, while one grain of the other transformed. On six, VASP's r²SCAN was within 3% of our DFT code's in the work of separation, and in the energy within 4%, or 0.003 J/m² for a twin of 0.02.", "geometry": {"disorientation_deg": 38.9, "lower_grain's_directions": {"x": "[1-10]", "y": "[11-2]"}, "r²SCAN_lattice_constants_A": [3.845, 3.845, 3.845], "in_series": ["the misorientation of the (114) twin, on other planes through [1-10], at 35.3° (the plane's inclination to (114))"]}, "boundary_energy_J_m2": {"r²SCAN": 1.493, "PBEsol": 1.618, "RPBE": 1.362}, "work_of_separation_J_m2": {"r²SCAN": 4.22, "PBEsol": 4.45, "RPBE": 3.4}, "agreement": "The methods agree on the sign of the boundary's energy, and span 17% of r²SCAN's value. The methods agree on the sign of the work of separation, and span 25% of r²SCAN's value.", "r²SCAN_form": {"about": "A bond joins atoms within 3.28 Å. An atom is disturbed if its nearest shells, of twelve or more atoms, lie, as a root mean square, over a tenth of the shortest bond from their places in either grain. A hole's radius is the distance from its middle to the nearest nucleus. Counts are for one boundary.", "excess_volume_A3_per_A2": 0.27, "repeat_in_coincidence_cells": 1, "repeat's_area_A2": 19.2, "the_boundary's_plane_is": "no mirror or glide plane", "disturbed_atoms_per_nm2": 31.2, "net_bonds_missing_per_nm2": 20.8, "bonds_cut_in_separation_per_nm2": 31.2, "shortest_distances_A": {"bicrystal": {"Ir–Ir": 2.53}, "bulk": {"Ir–Ir": 2.72}}, "roomiest_hole's_radius_A": {"bicrystal": 2.07, "bulk": 1.92}}, "r²SCAN_sites": {"about": "The 7 most disturbed of the boundary's unlike sites, and then the bulk's.", "columns": ["element", "height_over_the_boundary_A", "in_each_repeat", "bonds", "shortest_bond_A", "mean_bond_A", "voronoi_volume_A3", "bader_charge_e"], "rows": [["Ir", 1.04, 1, 11, 2.65, 2.77, 15.9, 0.0], ["Ir", -1.36, 1, 11, 2.63, 2.71, 14.7, -0.05], ["Ir", 0.68, 1, 10, 2.53, 2.64, 14.3, -0.03], ["Ir", -1.37, 1, 11, 2.53, 2.7, 14.5, -0.02], ["Ir", 1.93, 1, 10, 2.58, 2.69, 15.5, 0.03], ["Ir", -1.21, 1, 11, 2.65, 2.74, 15.7, 0.01], ["Ir", 2.71, 1, 12, 2.62, 2.72, 14.2, -0.02], ["Ir", "bulk", null, 12, 2.72, 2.72, 14.2, 0.0]]}, "r²SCAN_other_forms": [{"repeat_in_coincidence_cells": 1, "boundary_energy_J_m2": 1.639, "excess_volume_A3_per_A2": 0.37}, {"repeat_in_coincidence_cells": 1, "boundary_energy_J_m2": 1.709, "excess_volume_A3_per_A2": 0.26}], "r²SCAN_structure": {"about": "The relaxed bicrystal, in Cartesian Å. One boundary lies at z = 13.59, and the other at about 0.", "cell": [[2.719, 0.0, 0.0], [1.359, 7.064, 0.0], [0.0, -2.148, 27.184]], "atoms": ["Ir 2.04 1.99 1.08", "Ir 2.04 6.71 1.23", "Ir 3.40 4.26 1.25", "Ir 0.68 1.19 3.38", "Ir 3.40 5.89 3.41", "Ir 2.04 3.52 3.42", "Ir 2.04 5.10 5.60", "Ir 2.04 0.40 5.63", "Ir 0.68 2.74 5.63", "Ir 3.40 4.32 7.83", "Ir 0.68 -0.40 7.84", "Ir 2.04 1.97 7.86", "Ir 2.04 3.54 10.04", "Ir 0.68 1.17 10.06", "Ir 3.40 5.88 10.08", "Ir 3.40 2.80 12.22", "Ir 2.04 0.35 12.23", "Ir 2.04 5.07 12.39", "Ir 0.68 1.32 14.27", "Ir 3.40 4.09 14.63", "Ir 2.04 -0.48 15.52", "Ir 2.04 2.26 16.30", "Ir 2.04 4.80 16.97", "Ir 0.68 0.37 17.72", "Ir 3.40 3.00 18.52", "Ir 2.04 -1.47 19.21", "Ir 2.04 1.14 19.92", "Ir 2.04 3.78 20.73", "Ir 0.68 -0.68 21.44", "Ir 3.40 1.92 22.13", "Ir 3.40 4.55 22.93", "Ir 2.04 0.12 23.68", "Ir 2.04 2.66 24.35", "Ir 0.68 -1.67 25.13", "Ir 0.68 0.83 26.02", "Ir 3.40 3.60 26.38"]}, "run_times": ["search for the boundary's low forms, on the learned potential NEP89 (in LAMMPS) and the learned potential PET-MAD, 2 runs: 325 to 474 s each on 16 vCPUs (AMD EPYC).", "r²SCAN relaxation of the bulk, in our DFT code (1 atoms): 14 s on 16 vCPUs (AMD EPYC).", "r²SCAN relaxation of one form of the boundary, with single points of it and of the perfect crystal, in our DFT code, 3 runs (36 atoms): 138 to 230 s each on 16 vCPUs (AMD EPYC).", "r²SCAN single points of the bicrystal and the perfect crystal, in our DFT code, 3 runs (18 to 36 atoms): 852 to 1,336 s each on 16 vCPUs (AMD EPYC).", "search for the weakest cut, on the learned potential PET-MAD (36 atoms): 66 s on 16 vCPUs (AMD EPYC).", "r²SCAN relaxation and single point of the cleaved cell, in our DFT code, 2 runs (36 atoms): 566 to 596 s each on 16 vCPUs (AMD EPYC).", "PBEsol relaxation of the bulk, in our DFT code (1 atoms): 16 s on 16 vCPUs (AMD EPYC).", "PBEsol single points of the bicrystal and the perfect crystal, in our DFT code (18 atoms): 301 s on 16 vCPUs (AMD EPYC).", "PBEsol single point of the cleaved cell, in our DFT code (36 atoms): 155 s on 16 vCPUs (AMD EPYC).", "RPBE relaxation of the bulk, in our DFT code (1 atoms): 12 s on 16 vCPUs (AMD EPYC).", "RPBE single points of the bicrystal and the perfect crystal, in our DFT code (18 atoms): 368 s on 16 vCPUs (AMD EPYC).", "RPBE single point of the cleaved cell, in our DFT code (36 atoms): 171 s on 16 vCPUs (AMD EPYC)."]}